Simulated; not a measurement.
{"formula": "Na4SnTe4", "space_group": "P2_12_12_1", "property": "refractive index and optical absorption", "method": {"name": "r²SCAN+rVV10 by independent particles, moved to HSE06's gap, without excitons, local fields, phonons or spin–orbit coupling", "program": "dft", "known_error": "In our tests on 54 crystals with direct gaps over 1.2 eV, it missed the refractive index measured below the gap by 3% on average, while Abbe numbers were about a quarter too high, and absorption near the edge was often only half the measured."}, "notes": ["If p, d or f levels of Te form a band edge, spin–orbit coupling mixes them, which can brighten a weak or forbidden transition, though not one that parity forbids.", "The onsets share the error of HSE06's gap. In our tests on 150 semiconductors to which it gave 1 to 4 eV, HSE06 missed the measured gap by 0.3 eV on average, and was up to about 1 eV too narrow in ionic ones.", "The remaining notes are on the crystal's structure and ground state.", "The gap in r²SCAN+rVV10 is typically 20 to 30% too narrow, by our tests."], "caution": "Some of these results are doubtful; see the notes after them.", "structure": {"cell": {"a": 8.535, "b": 8.765, "c": 15.194}, "sites": [["Na", "4a", 0.0179, 0.0374, 0.0839], ["Na", "4a", 0.1236, 0.6396, 0.87], ["Na", "4a", 0.1296, 0.7643, 0.6346], ["Na", "4a", 0.1688, 0.6286, 0.132], ["Sn", "4a", 0.2188, 0.9305, 0.3733], ["Te", "4a", 0.02, 0.3436, 0.2381], ["Te", "4a", 0.0165, 0.9578, 0.7905], ["Te", "4a", 0.1454, 0.161, 0.4908], ["Te", "4a", 0.1855, 0.3212, 0.968]], "relaxed_in": "r²SCAN+rVV10", "starting_structure": "a measured one from the Crystallography Open Database"}, "values": {"refractive_index_at_long_wavelengths": 2.49, "electronic_permittivity": 6.2, "refractive_index_at_589_nm": 2.96, "refractive_index_at_589_nm_by_polarisation": {"along a": 2.93, "along b": 3.0, "along c": 2.95}, "birefringence_at_long_wavelengths": 0.014, "birefringence_at_589_nm": 0.065, "abbe_number": null, "onset_of_direct_absorption_at_1_per_μm_eV": 2.07, "onset_above_band_gap_eV": 0.35, "onset_of_direct_absorption_at_10_per_μm_eV": 2.41, "direct_absorption_at_589_nm_per_μm": 1.2, "efficiency_of_an_ideal_solar_cell_0.5_μm_thick_by_direct_absorption_percent": 18.7}, "ground_state": {"method": "r²SCAN+rVV10", "program": "dft", "energy_above_hull_meV_per_atom": 0, "magnetic_order": "none"}, "notes_on_the_results": {"notes": ["Every transition is moved up by 0.45 eV, which makes the least direct gap 1.73 eV, as in HSE06. That is also its band gap.", "The transition across r²SCAN+rVV10's least direct gap, at Γ, is forbidden or nearly so: its Kane energy 2|p|²/m is under 0.01 eV. The first transition at that point whose mean Kane energy is 1 eV or more lies 0.47 eV higher.", "Direct absorption that is under 1 per μm, but can still matter in a thick piece, begins at the least direct gap of 1.73 eV.", "The polarisations' onsets lie close together: their spread, from where one reaches 1 per μm to where all do, is 0.07 eV.", "Up to 9 eV, the mean ε₂, smoothed by 0.1 eV, has peaks of 5.4 at 2.7 eV and 10 at 4.8 eV.", "Light of 589 nm lies above the direct gap, so the index there is the real part of a complex one, which we haven't tested and which can change fast with the wavelength. The mean index rises by 0.4312 from 656 to 486 nm, for an Abbe number of 4.6, which doesn't count, since the crystal absorbs at or near those wavelengths.", "Sunlight (AM1.5G) offers 21.7 mA/cm² above the band gap of 1.73 eV, of which a film 500 nm thick on a mirror, with no reflection at its front, absorbs 14.4. With only the radiative loss of a perfect absorber with that gap, a film's efficiency would be 18.7%.", "Spin–orbit coupling, which is left out, narrows the least direct gap by 0.14 eV, and may move the onsets by as much."]}, "run_times": {"this_property": ["HSE06 single point with band energies (36 atoms, 4 k-points, bands at 6 k-points): 41 s on 32 vCPUs (AMD EPYC).", "r²SCAN+rVV10 single point with independent-particle optics (36 atoms, 18 k-points, 424 bands, k·p interpolation between the k-points): 73 s on 16 vCPUs (AMD EPYC).", "r²SCAN+rVV10 single point with independent-particle optics (36 atoms, 18 k-points, 1 k-point for the optics, 58 empty bands): 66 s on 16 vCPUs (AMD EPYC).", "Together these used 59 vCPU-minutes."]}}